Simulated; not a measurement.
{"formula": "La3Cu9Zn2", "space_group": "Immm", "property": "plasma frequency and Fermi velocity", "method": {"name": "r²SCAN", "program": "The DFT code and BoltzTraP2 26.3.1", "known_error": "In our tests on 28 metals, its plasma frequencies missed the measured ones by 13% in the median and were mostly too high, most of all in the magnets Fe and FeSn, at 1.7 and 2.6 times the measured."}, "notes": ["BoltzTraP2 interpolated the bands from 1031 irreducible k-points. The sums over the Fermi surface are at 300 K, without spin–orbit coupling. The plasma frequency is Drude's, unscreened. All electrons are taken to have one mean free path λ, which isn't calculated. Correlations that make electrons heavier are left out."], "structure": {"cell": {"a": 4.264, "b": 8.856, "c": 12.755}, "sites": [["La", "2a", 0, 0, 0], ["La", "4i", 0, 0, 0.2979], ["Cu", "2d", 0.5, 0, 0.5], ["Cu", "8l", 0, 0.2841, 0.1204], ["Cu", "8l", 0, 0.3506, 0.3308], ["Zn", "4h", 0, 0.2012, 0.5]], "relaxed_in": "r²SCAN", "starting_structure": "a calculated one from the Alexandria database"}, "values": {"plasma_frequency_eV": 3.71, "rms_fermi_velocity_1e5_m_per_s": 4.46, "resistivity_times_mean_free_path_1e-16_ohm_m2": 16.9, "lowest_plasma_frequency_eV": 3.22, "highest_plasma_frequency_eV": 4.29, "resistivity_times_mean_free_path_along_best_axis_1e-16_ohm_m2": 13.1, "resistivity_times_mean_free_path_along_worst_axis_1e-16_ohm_m2": 21.5}, "ground_state": {"method": "r²SCAN", "program": "dft", "energy_above_hull_meV_per_atom": 33, "magnetic_order": "none"}, "notes_on_the_results": {"notes": ["The plasma frequency is 4.29 eV along a, 3.54 along c and 3.22 along b, with a root mean square of 3.71. On their own k-mesh, these sums have 0.46 states per eV and atom at the Fermi level.", "The resistivity times λ is 13.1 × 10⁻¹⁶ Ω m² along a, 18.3 along c and 21.5 along b, with a harmonic mean of 16.9."]}, "run_times": {"this_property": ["r²SCAN single point with band energies, 8 runs (14 atoms, 189 k-points): from 12 s (bands at 64 k-points) to 35 s (bands at 515 k-points) on 16 vCPUs (AMD EPYC), summing to 3.4 min.", "BoltzTraP2, band interpolation and Boltzmann transport, 4 runs (14 atoms, 9 bands): from 3 s (64 irreducible k-points) to 7 s (1,031 irreducible k-points) on 4 vCPUs (Intel Xeon), summing to 16 s.", "Together these used 56 vCPU-minutes."]}}